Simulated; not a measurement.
{"formula": "Ba2Mg2B2TeO10", "space_group": "Cmce", "property": "spin–orbit splittings at the band edges", "method": {"name": "r²SCAN with spin–orbit coupling", "program": "dft", "known_error": "In our tests on 11 semiconductors with no atom heavier than tellurium, r²SCAN's split-off energies were typically 5% under the measured ones (in Carrier and Wei, arXiv:cond-mat/0403409), while its gaps are usually too narrow, and its spin splittings have had only one test against measurement (Sakano et al., arXiv:1205.3005)."}, "notes": ["The bands, and so the gap, were made self-consistent with spin–orbit coupling, with no atom moved.", "The crystal has an inversion, which with time reversal keeps every level twofold, so no band's spins are split.", "Coordinates of k are in the reciprocal axes of the conventional cell.", "The remaining notes are on the crystal's structure and ground state.", "The gap in r²SCAN is typically 20 to 30% too narrow, by our tests."], "values": {"r²SCAN_gap_without_the_coupling_eV": 4.0, "r²SCAN_gap_with_the_coupling_eV": 4.01, "valence_top_at": "zone-boundary point k = (0, 1, 0)", "conduction_bottom_at": "Γ", "valence_spin_splitting_meV": 0, "valence_spin_splitting_coefficient_α_eV_Å": 0, "conduction_spin_splitting_meV": 0, "conduction_spin_splitting_coefficient_α_eV_Å": 0}, "structure": {"cell": {"a": 6.184, "b": 10.406, "c": 12.959}, "sites": [["Ba", "8f", 0, 0.1628, 0.435], ["Mg", "8e", 0.25, 0.4138, 0.25], ["B", "8f", 0, 0.1611, 0.1976], ["Te", "4a", 0, 0, 0], ["O", "8f", 0, 0.0495, 0.2525], ["O", "8f", 0, 0.1582, 0.0891], ["O", "8f", 0, 0.2209, 0.7427], ["O", "16g", 0.2203, 0.079, 0.9185]], "relaxed_in": "r²SCAN", "starting_structure": "a calculated one from the Open Quantum Materials Database"}, "ground_state": {"method": "r²SCAN", "program": "dft", "energy_above_hull_meV_per_atom": 0, "magnetic_order": "none"}, "notes_on_the_results": {"notes": ["Without the coupling, neither edge is a threefold level that lies clear of the other bands, so no split-off energy is given."]}, "run_times": {"this_property": ["r²SCAN+SOC single point with band energies (34 atoms, 24 k-points, with a search for the band edges over many further k-points): 35 s on 16 vCPUs (AMD EPYC)."]}}